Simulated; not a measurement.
{"formula": "BaCa3S4", "space_group": "P6_3/mmc", "property": "spin–orbit splittings at the band edges", "method": {"name": "r²SCAN with spin–orbit coupling", "program": "dft", "known_error": "In our tests on 11 semiconductors with no atom heavier than tellurium, r²SCAN's split-off energies were typically 5% under the measured ones (in Carrier and Wei, arXiv:cond-mat/0403409), while its gaps are usually too narrow, and its spin splittings have had only one test against measurement (Sakano et al., arXiv:1205.3005)."}, "notes": ["The bands, and so the gap, were made self-consistent with spin–orbit coupling, with no atom moved.", "The crystal has an inversion, which with time reversal keeps every level twofold, so no band's spins are split.", "The remaining notes are on the crystal's structure and ground state.", "The gap in r²SCAN+rVV10 is typically 20 to 30% too narrow, by our tests."], "values": {"r²SCAN_gap_without_the_coupling_eV": 2.5, "r²SCAN_gap_with_the_coupling_eV": 2.5, "valence_top_at": "Γ", "conduction_bottom_at": "M", "valence_spin_splitting_meV": 0, "valence_spin_splitting_coefficient_α_eV_Å": 0, "conduction_spin_splitting_meV": 0, "conduction_spin_splitting_coefficient_α_eV_Å": 0}, "structure": {"cell": {"a": 4.103, "c": 27.334}, "sites": [["Ba", "2c", "1/3", "2/3", 0.25], ["Ca", "2a", 0, 0, 0], ["Ca", "4f", "1/3", "2/3", 0.6179], ["S", "4e", 0, 0, 0.1765], ["S", "4f", "1/3", "2/3", 0.059]], "relaxed_in": "r²SCAN+rVV10", "starting_structure": "a calculated one from the Alexandria database"}, "ground_state": {"method": "r²SCAN+rVV10", "program": "dft", "energy_above_hull_meV_per_atom": 40, "magnetic_order": "none"}, "notes_on_the_results": {"notes": ["Without the coupling, neither edge is a threefold level that lies clear of the other bands, so no split-off energy is given."]}, "run_times": {"this_property": ["r²SCAN single point, 2 runs (16 atoms): 12 s (36 k-points) and 22 s (162 k-points) on 4 vCPUs (AMD EPYC).", "r²SCAN single point with band energies (16 atoms, 36 k-points, bands at 33 k-points): 10 s on 16 vCPUs (AMD EPYC).", "r²SCAN single point with band energies (16 atoms, 36 k-points, bands at 8 k-points): 12 s on 4 vCPUs (AMD EPYC).", "r²SCAN+SOC single point with band energies (16 atoms, 36 k-points, with a search for the band edges over many further k-points): 15 s on 16 vCPUs (AMD EPYC).", "Together these used 9.7 vCPU-minutes."]}}